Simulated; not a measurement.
{"formula": "LiCeBr5", "space_group": "C2/c", "property": "refractive index and optical absorption", "method": {"name": "r²SCAN+rVV10 by independent particles, moved to HSE06's gap, without excitons, local fields, phonons or spin–orbit coupling", "program": "dft", "known_error": "In our tests on 54 crystals with direct gaps over 1.2 eV, it missed the refractive index measured below the gap by 3% on average, while Abbe numbers were about a quarter too high, and absorption near the edge was often only half the measured."}, "notes": ["r²SCAN+rVV10 misplaces the f levels of Ce, so the transitions from or to them are unreliable.", "The onsets share the error of HSE06's gap. In our three tests on gaps that end in an empty f level, HSE06 without spin–orbit coupling lay 0 to 1.1 eV above the measured optical gap.", "Coordinates of k are in the reciprocal axes of the conventional cell.", "The remaining notes are on the crystal's structure and ground state.", "r²SCAN leaves the 4f electron of trivalent Ce at the Fermi level, which can make an insulator a metal. A partly filled 4f shell has several states in r²SCAN, and a calculation can end in one that is up to 0.1 eV per atom above the lowest.", "The gap of a halide in r²SCAN+rVV10 is typically 25 to 35% too narrow, by our tests."], "caution": "Some of these results are doubtful; see the notes after them.", "values": {"refractive_index_at_long_wavelengths": 1.99, "electronic_permittivity": 3.98, "refractive_index_at_589_nm": 2.26, "refractive_index_at_589_nm_by_polarisation": {"at 55° from a": 2.19, "along b": 2.27, "at 28° from c": 2.31}, "birefringence_at_long_wavelengths": 0.1, "birefringence_at_589_nm": 0.118, "abbe_number": null, "onset_of_direct_absorption_at_1_per_μm_eV": 2.31, "onset_above_band_gap_eV": 0.04, "onset_of_direct_absorption_at_10_per_μm_eV": 2.51, "direct_absorption_at_589_nm_per_μm": 0, "efficiency_of_an_ideal_solar_cell_0.5_μm_thick_by_direct_absorption_percent": 16.1}, "structure": {"cell": {"a": 10.678, "b": 9.278, "c": 10.725, "beta": 116.97}, "sites": [["Li", "4e", 0, 0.1361, 0.25], ["Ce", "4c", 0.25, 0.25, 0], ["Br", "4e", 0, 0.6846, 0.25], ["Br", "8f", 0.1122, 0.3193, 0.1541], ["Br", "8f", 0.1754, 0.0358, 0.4836]], "relaxed_in": "r²SCAN+rVV10", "starting_structure": "a calculated one from the Alexandria database"}, "ground_state": {"method": "r²SCAN+rVV10", "program": "dft", "energy_above_hull_meV_per_atom": 71, "magnetic_order": "none"}, "notes_on_the_results": {"notes": ["Every transition is moved up by 1.01 eV, which makes the least direct gap 2.27 eV, as in HSE06. That is also its band gap.", "The transition across r²SCAN+rVV10's least direct gap, at the zone-boundary point k = (0.5, 0.5, −0.5), is forbidden or nearly so: its Kane energy 2|p|²/m is under 0.01 eV. No transition at that point up to 3.0 eV higher has a mean Kane energy of 1 eV.", "The polarisations' onsets lie close together: their spread, from where one reaches 1 per μm to where all do, is 0.04 eV.", "Up to 9 eV, the mean ε₂, smoothed by 0.1 eV, has peaks of 3.5 at 2.9 eV, 1.9 at 4.4 eV and 3.6 at 6.5 eV.", "The mean index rises by 0.3328 from 656 to 486 nm, for an Abbe number of 3.8, which doesn't count, since the crystal absorbs at or near those wavelengths.", "Sunlight (AM1.5G) offers 9.4 mA/cm² above the band gap of 2.27 eV, of which a film 500 nm thick on a mirror, with no reflection at its front, absorbs 8.9. With only the radiative loss of a perfect absorber with that gap, a film's efficiency would be 16.1%.", "Spin–orbit coupling, which is left out, narrows the least direct gap by 0.15 eV, and may move the onsets by as much.", "The remaining notes are on the crystal's structure and ground state.", "Its Ce comes out tetravalent, with no moment, which is doubtful in a compound without N, O, F or Cl: in our tests Ce was trivalent in all 30 such compounds that had a gap and a measured structure, though most of their formulas ask for that. So the real crystal, if it exists, may have moments on Ce, and then a narrower gap or none, whatever the method's usual error."]}, "run_times": {"this_property": ["HSE06 single point with band energies (14 atoms, 45 k-points, bands at 5 k-points): 3.6 min on 32 vCPUs (Intel Xeon).", "r²SCAN+rVV10 single point with independent-particle optics (14 atoms, 36 k-points, 18-point k-mesh for the optics, 156 bands, k·p interpolation between the k-points): 93 s on 4 vCPUs (Intel Xeon).", "r²SCAN+rVV10 single point with independent-particle optics (14 atoms, 36 k-points, 1 k-point for the optics, 48 empty bands): 1.7 min on 4 vCPUs (Intel Xeon).", "Together these used 2.2 vCPU-hours."]}}